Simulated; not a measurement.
{"formula": "Si2C2H3Cl5", "space_group": "P-1", "property": "refractive index and optical absorption", "method": {"name": "r²SCAN+rVV10 by independent particles, moved to HSE06's gap, without excitons, local fields, phonons or spin–orbit coupling", "program": "dft", "known_error": "In our tests on three crystals of molecules or rare-gas atoms the refractive index was 6 to 9% too high, partly because their relaxed cells are denser than the measured ones."}, "notes": ["The onsets rest on HSE06's gap, which is too narrow in such crystals, and leave out excitons, which lower a real edge and so take back much of that error, or reverse it. In our two tests, that gap lay 0.3 and 0.4 eV above the measured edge of absorption.", "The remaining notes are on the crystal's structure and ground state.", "In a crystal of molecules, the gap in r²SCAN+rVV10 was typically 35 to 45% narrower than by G₀W₀ in our tests."], "values": {"refractive_index_at_long_wavelengths": 1.71, "electronic_permittivity": 2.91, "refractive_index_at_589_nm": 1.73, "refractive_index_at_589_nm_by_polarisation": {"at 26° from b": 1.69, "at 37° from a": 1.73, "at 48° from c": 1.77}, "birefringence_at_long_wavelengths": 0.079, "birefringence_at_589_nm": 0.083, "abbe_number": 50, "onset_of_direct_absorption_at_1_per_μm_eV": 6.67, "onset_above_band_gap_eV": 0.22, "onset_of_direct_absorption_at_10_per_μm_eV": 7.64, "direct_absorption_at_589_nm_per_μm": 0, "efficiency_of_an_ideal_solar_cell_0.5_μm_thick_by_direct_absorption_percent": 0.0}, "structure": {"cell": {"a": 6.124, "b": 8.277, "c": 8.92, "alpha": 90.12, "beta": 82.17, "gamma": 79.84}, "sites": [["Si", "2i", 0.0038, 0.4536, 0.1833], ["Si", "2i", 0.1899, 0.163, 0.7389], ["C", "2i", 0.0195, 0.2983, 0.0288], ["C", "2i", 0.1408, 0.3416, 0.8731], ["H", "2i", 0.1029, 0.1807, 0.0677], ["H", "2i", 0.152, 0.7171, 0.9812], ["H", "2i", 0.3108, 0.3611, 0.8859], ["Cl", "2i", 0.1036, 0.9054, 0.2947], ["Cl", "2i", 0.1532, 0.6271, 0.6228], ["Cl", "2i", 0.3282, 0.4695, 0.2107], ["Cl", "2i", 0.363, 0.2079, 0.5379], ["Cl", "2i", 0.3746, 0.9686, 0.833]], "relaxed_in": "r²SCAN+rVV10", "starting_structure": "a measured one from the Crystallography Open Database"}, "ground_state": {"method": "r²SCAN+rVV10", "program": "dft", "energy_above_hull_meV_per_atom": 32, "magnetic_order": "none"}, "notes_on_the_results": {"notes": ["Every transition is moved up by 0.83 eV, which makes the least direct gap 6.53 eV, as in HSE06. The band gap in HSE06 is 6.45 eV, and without phonons nothing is absorbed between the two.", "The transition across r²SCAN+rVV10's least direct gap, at Γ, is forbidden or nearly so: its Kane energy 2|p|²/m is under 0.01 eV. The first transition at that point whose mean Kane energy is 1 eV or more lies 0.94 eV higher.", "Some polarisation reaches 1 per μm at 6.59 eV, and at 7.46 eV all of them do, a spread of 0.88 eV. The first polarisation lies at 40° from b and the last at 9° from a, 83° apart.", "Up to 14 eV, the mean ε₂, smoothed by 0.1 eV, has peaks of 0.36 at 7.0 eV and 6.0 at 11.0 eV."]}, "run_times": {"this_property": ["HSE06 single point with band energies (24 atoms, 12 k-points, bands at 7 k-points): 10 s on 16 vCPUs (AMD EPYC).", "r²SCAN+rVV10 single point with independent-particle optics (24 atoms, 40 k-points, 148 bands, k·p interpolation between the k-points): 45 s on 16 vCPUs (Intel Xeon).", "r²SCAN+rVV10 single point with independent-particle optics (24 atoms, 40 k-points, 1 k-point for the optics, 58 empty bands): 12 s on 16 vCPUs (AMD EPYC).", "Together these used 18 vCPU-minutes."]}}